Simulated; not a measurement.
{"step": "Ni(PF3)* → Ni* + PF3*", "face": "Ni₂Al₃(10-11)", "about": "Part of a network of reactions for the thermal atomic layer deposition of Ni2Al3 on itself. The slab was cut from the crystal at rev-vdW-DF2's lattice (a = 4.023, c = 4.895 Å), and is 8.5 Å thick, with its lowest 56% of atoms held and Al outermost. In rev-vdW-DF2 it had the lowest surface energy of 27 endings of 9 low-index faces that aren't polar, each in its smallest cell, at chemical potentials midway between those of the film's equilibria with its two neighbouring solids. In rev-vdW-DF2's tests of this slab with Cl, CO and an adatom, a finer k-mesh than the energies' moved an energy of adsorption by up to 0.01 eV (0.9%), a wider cell (where the site was the same) by 0.01 eV (0.9%), and more held layers by 0.04 eV (2.9%), where the percentages are of those energies' mean size.", "method": "Plane-wave PAW DFT in our DFT code. rev-vdW-DF2 made the structures and vibrations, from starts that learned potentials proposed, and r²SCAN+rVV10, optB88-vdW and RPBE are single points on those structures. optB88-vdW is close kin to rev-vdW-DF2, so their agreement shows little, and RPBE has no dispersion, so it binds large fragments too weakly. A star marks what is adsorbed. Each fragment is alone in its cell on a clean face, where a film that grows is crowded and rough. Energies are electronic, with no zero-point energy unless they say so. The slab is Al60Ni30, with its lowest 50 atoms held, in a cell of 1.21 nm² by 25 Å, with a dipole correction. Its k-mesh is 2×2 shifted for structures and 3×3 for energies, which are extrapolated from a Gaussian smearing of 0.2 eV. Each energy had a search for lower electronic states. rev-vdW-DF2's also tested for a magnet, and the other methods have spin only where it found one. Wavenumbers are with the slab held still, so by the reduced mass the stretch of a bond to one of its atoms is too low, by up to about half where that atom is much the lighter. Reactants and products are each at their lowest found, and apart, from runs that aren't among those timed here. Atoms count as bonded within 1.22 times the sum of their covalent radii plus 0.1 Å, and hollows of different stacking aren't told apart.", "search": "The learned potential PET-MAD began 18 scans and 40 guesses with the bonds half made, and refined the lowest, which it also tried at 24 other places. Another learned potential climbed from 32 copies of the lowest tops. DFT tried 2 of the lowest paths, and a lower one may exist. Moves between sites and conformers are taken to be faster than the step. One calculator jumped between all these structures, which is the likely cause of any warning on its trajectory's energy.", "known_errors": ["Against 15 barriers of small molecules on Ru, Rh, Ir and NiAl, derived from measurements (three are those of functionals that match molecular beams, one of them RPBE), the mean absolute error was 0.41 eV (46% of the mean size) in rev-vdW-DF2, 0.50 (55%) in r²SCAN+rVV10, 0.35 (39%) in optB88-vdW and 0.16 (18%) in RPBE. On average rev-vdW-DF2 put the 7 from the gas 0.56 eV (77%) too low, the 5 splittings on the surface 0.29 eV (31%) too low and the 3 recombinations 0.28 eV (22%) too high. In rev-vdW-DF2, 29 differences between them of over 0.2 eV (0.87 on average) were 58% off, and 86% had the right sign. So rev-vdW-DF2 missed our pass mark (0.2 eV and 25%, with differences under 50% off and 85% right in sign). RPBE met it. Trends between faces are barely tested. No measured case had a halogen, a precursor or a large ligand, or was on Mo or a silicide.", "In all 26 whole reactions that were checked against tabulated enthalpies (of metal halides, carbonyls and RuO₄), all four methods put the way from the gaseous precursor to the film too far uphill, by a mean 1.6 to 1.9 eV a molecule (47% to 57% of the mean size). Their spread doesn't show this error, and how it's shared among the steps is unknown.", "A random 162 steps were searched again on PET-MAD alone, about three times as hard and from another seed. In rev-vdW-DF2 its top was over 0.1 eV lower (about 14% of a typical barrier) in 24, and that much higher in 11. Only 10 of the lower ones were converged saddles that lead to the products, and those were at most 0.5 eV lower.", "As a test of the program alone, VASP made r²SCAN+rVV10 single points on the same structures for 1099 steps of smaller fragments without spin. Its barriers differed from our DFT code's by a mean 0.004 eV (0.6% of their mean size), and by at most 0.03."], "outcome": "The top is a saddle that was converged on DFT's forces, with a negative curvature along its mode. DFT relaxations from its two sides gave the structures before and after it. Those could stop at 0.05 eV/Å, so either may be a shelf and no true minimum.", "top_above_the_reactants_eV": {"rev-vdW-DF2": 0.94, "r²SCAN+rVV10": 1.12, "optB88-vdW": 0.9, "RPBE": 0.95, "range": "0.22 eV, 23% of their mean size (0.22 eV without RPBE)"}, "reaction_energy_eV": {"rev-vdW-DF2": -0.16, "r²SCAN+rVV10": 0.12, "optB88-vdW": -0.28, "RPBE": 0.01, "range": "0.40 eV, 281% of their mean size (0.40 eV without RPBE)", "signs": "differ"}, "rates": {"about": "By transition-state theory, at kT/h over the highest in free energy of the top and the two sides, with no tunnelling, diffusion or count of equivalent paths. Where two fragments meet, a constant is per site, and is to be multiplied by both coverages. The adsorbate's atoms vibrate harmonically on a rigid slab, with imaginary modes and those under 50 cm⁻¹ raised to that, which understates the entropy of what is loosely bound.", "°C": [200, 300, 400], "forward": {"rev-vdW-DF2_zero_point_change_to_the_top_eV": -0.05, "rev-vdW-DF2_prefactor_over_the_top_at_300_°C_per_s": "5.6e+12", "log10_rate_constant_per_s": {"rev-vdW-DF2": [3.2, 4.9, 6.1], "r²SCAN+rVV10": [1.4, 3.4, 4.8], "optB88-vdW": [3.7, 5.3, 6.5], "RPBE": [3.1, 4.9, 6.1], "range": [2.3, 1.9, 1.7], "range_without_RPBE": [2.3, 1.9, 1.7]}}, "backward": {"rev-vdW-DF2_zero_point_change_to_the_top_eV": 0.03, "rev-vdW-DF2_prefactor_over_the_top_at_300_°C_per_s": "4.5e+12", "log10_rate_constant_per_s": {"rev-vdW-DF2": [0.6, 2.7, 4.2], "r²SCAN+rVV10": [1.8, 3.6, 5.0], "optB88-vdW": [-0.1, 2.1, 3.7], "RPBE": [2.4, 4.2, 5.4], "range": [2.5, 2.1, 1.7], "range_without_RPBE": [1.9, 1.5, 1.3]}}}, "in_rev-vdW-DF2": {"apart": {"Ni(PF3)*": "Ni to 4 Al and 1 Ni", "Ni*": "Ni to 4 Al", "PF3*": "F to 1 Al (×2); P to 3 Al"}, "along_the_path": {"before": {"eV_against_the_top_on_the_structures_mesh": -0.03, "parting_Ni1–P3_Å": 2.74, "bonded": "Ni to 4 Al; P to 2 Al"}, "top": {"eV_against_the_top_on_the_structures_mesh": 0.0, "parting_Ni1–P3_Å": 2.98, "bonded": "Ni to 4 Al; P to 2 Al"}, "after": {"eV_against_the_top_on_the_structures_mesh": -0.01, "parting_Ni1–P3_Å": 3.26, "bonded": "Ni to 4 Al; P to 2 Al"}}, "at_the_top": {"bonds_to_the_slab_Å": {"Ni1–Al(s)": [2.3, 2.36, 2.37, 2.4], "P3–Al(s)": [2.63, 2.65]}, "own_bonds_Å": {"F2–P3": 1.62, "P3–F4": 1.6, "P3–F5": 1.67}, "bader_charge_e": -2.45, "bader_charges_e": {"Ni1": -1.67, "F2": -0.8, "P3": 1.63, "F4": -0.81, "F5": -0.79}, "work_function_eV": {"clean": 3.87, "with_it": 4.56}, "largest_move_of_a_slab_atom_Å": 0.38, "wavenumbers_cm-1": "16i 37 57 109 132 147 157 168 199 290 340 455 576 693 761", "structure_Å": "Ni1 0.00 0.00 1.41; F2 0.46 -3.81 3.30; P3 -0.37 -2.82 2.31; F4 -1.78 -3.00 3.04; F5 0.15 -1.53 3.23; Al(s) -1.65 1.08 0.05; Al(s) 1.64 -0.93 -0.03; Al(s) 0.96 1.72 0.11; Al(s) -1.04 -1.56 0.08; Al(s) -0.30 -4.37 0.19"}}, "run_times": ["a search for a fragment's poses with the learned potential PET-MAD (95 atoms): 1,082 s on 16 vCPUs (Intel Xeon).", "a search for a step's saddles with the learned potential PET-MAD (95 atoms): 1,499 s on 16 vCPUs (AMD EPYC).", "rev-vdW-DF2 search for a saddle and its ends in our DFT code, with the learned potential PET-MAD choosing the steps, 2 runs (95 atoms): 332 to 879 s each on 16 vCPUs (AMD EPYC, Intel Xeon).", "rev-vdW-DF2 relaxation of a slab in our DFT code (90 atoms): 31 s on 16 vCPUs (AMD EPYC).", "rev-vdW-DF2 single point on a slab in our DFT code, with a search for lower electronic states, 3 runs (90 to 95 atoms): 43 to 650 s each on 16 vCPUs (AMD EPYC, Intel Xeon).", "r²SCAN+rVV10 single point on a slab in our DFT code, with a search for lower electronic states, 2 runs (90 to 95 atoms): 135 to 484 s each on 16 vCPUs (AMD EPYC, Intel Xeon).", "optB88-vdW single point on a slab in our DFT code, with a search for lower electronic states, 2 runs (90 to 95 atoms): 32 to 157 s each on 16 vCPUs (AMD EPYC, Intel Xeon).", "RPBE single point on a slab in our DFT code, with a search for lower electronic states, 2 runs (90 to 95 atoms): 41 to 42 s each on 16 vCPUs (AMD EPYC).", "searches for saddles and their ends with a learned potential, and not DFT (95 atoms): 23 s on one shared H100.", "rev-vdW-DF2 force constants of an adsorbate by finite differences in our DFT code (95 atoms): 404 s on 16 vCPUs (AMD EPYC)."]}